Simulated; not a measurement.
{"formula": "LaMgPdZn2", "space_group": "Imm2", "property": "Bader charges", "method": {"name": "r²SCAN, with Bader's analysis of the density", "program": "our DFT code", "known_error": "In our tests on over 100 crystals, our DFT code's and VASP's mean charges of an element differed by 0.01 e in the median, and by about 0.3 e at most, in perchlorates, where our DFT code's match a calculation with all the electrons."}, "notes": ["Sites are numbered by element in the order of the structure's list, and are given only where an element's atoms differ by 0.05 e or more.", "A Bader charge is not an oxidation state: in a salt it's usually smaller, and in an alloy it also counts how the atoms share the space.", "Our own script averages the atoms' charges, and gives any maximum of the density on a bond between two like atoms of a non-metal or metalloid to those atoms.", "Electrons between the atoms, as in an electride, count as an atom's unless the density has a maximum there."], "values": {"mean_charges_e": {"La": 1.48, "Mg": 1.47, "Pd": -1.53, "Zn": -0.71}, "charges_of_unlike_sites_e": {"Zn1": -0.95, "Zn2": -0.47}, "mean_basin_volumes_Å3": {"La": 23.1, "Mg": 7.1, "Pd": 27.2, "Zn": 22.8}}, "structure": {"cell": {"a": 4.046, "b": 4.152, "c": 12.258}, "sites": [["La", "2a", 0, 0, 0], ["Mg", "2b", 0, 0.5, 0.2423], ["Pd", "2a", 0, 0, 0.5977], ["Zn", "2a", 0, 0, 0.3848], ["Zn", "2b", 0, 0.5, 0.7425]], "relaxed_in": "r²SCAN", "starting_structure": "a calculated one from the Alexandria database"}, "ground_state": {"method": "r²SCAN", "program": "our DFT code", "energy_above_hull_meV_per_atom": 39, "magnetic_order": "none"}, "run_times": {"this_property": ["Our DFT code, r²SCAN single point with Bader charges (5 atoms, 864 k-points): 32 s on 4 vCPUs (AMD EPYC)."]}}